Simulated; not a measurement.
{"formula": "ZrVGa2", "space_group": "Pnma", "property": "relaxed structure and formation energy", "method": {"name": "r²SCAN", "program": "dft", "known_error": "On magnetic metals in our tests, it missed measured formation enthalpies by 0.08 eV per atom and volumes by 2% on average. Its competing phases and elements may have used any of our builds. Put on one zero, their energies agreed within 0.13 meV per atom in nine of ten, but about one magnetic run in fifty ended in another state."}, "notes": ["A learned potential took the relaxation's first steps, and DFT finished it. No distortion of lower symmetry was looked for, except any that an order of spins or orbitals brings, so the crystal may be unstable against one.", "The hull is built from a list of measured and predicted phases of these elements, in the same method. Most of those were relaxed by a learned potential and then loosely by DFT, which in a few left the potential's cell as it was.", "In our tests the cohesive energies of 22 transition metals missed by 0.4 eV per atom on average, and a compound carries its elements' errors in proportion.", "The states at the Fermi level are averaged over about 0.1 eV.", "A label such as Ga1 counts that element's sites, in the structure's order.", "The formation energy is relative to ω-Zr (lower in r²SCAN than its usual form), bcc V and α-Ga.", "Our list of phases has no other structure of this formula, so none was compared."], "caution": "Some of these results are doubtful; see the notes after them.", "structure": {"cell": {"a": 7.092, "b": 3.722, "c": 10.192}, "sites": [["Zr", "4c", 0.2271, 0.25, 0.1953], ["V", "4c", 0.4517, 0.25, 0.9102], ["Ga", "4c", 0.0715, 0.25, 0.8403], ["Ga", "4c", 0.2883, 0.25, 0.4814]], "relaxed_in": "r²SCAN", "before_relaxation": {"source": "a calculated one from the Alexandria database", "space_group": "Pnma", "cell": {"a": 7.117, "b": 3.712, "c": 10.234}, "sites": [["Zr", "4c", 0.2287, 0.25, 0.1948], ["V", "4c", 0.4546, 0.25, 0.9132], ["Ga", "4c", 0.0707, 0.25, 0.8381], ["Ga", "4c", 0.288, 0.25, 0.4812]]}}, "values": {"formation_energy_eV_per_atom": -0.452, "energy_above_hull_meV_per_atom": 89, "cohesive_energy_eV_per_atom": 4.46, "band_gap_eV": 0.0, "states_at_fermi_level_per_eV_per_atom": 0.55, "unenhanced_sommerfeld_coefficient_mJ_per_K2_per_mol_of_atoms": 1.29, "density_g_per_cm3": 6.95, "volume_Å3_per_atom": 16.81, "magnetic_order": "antiferromagnetic", "kind_of_order_is_decided_in_this_method": true, "net_moment_μB_per_formula_unit": 0.0, "dimensions_of_bonding": 3, "is_polar": false, "nearest_neighbours_Å": {"Ga–Ga": 2.55, "V–Ga": 2.62, "Zr–Ga": 2.77}, "neighbours": {"Zr": "7 Ga at 2.77 to 2.95 Å, 5 V (2 at 3.13, 2 at 3.14 and 1 at 3.31 Å) and 4 Zr at 3.72 Å [1 more Ga at 3.60 Å]", "V": "5 Ga at 2.62 to 2.79 Å, 2 V at 2.70 Å and 5 Zr (2 at 3.13, 2 at 3.14 and 1 at 3.31 Å)", "Ga1": "3 Ga (2 at 2.55 and 1 at 2.71 Å), 2 V at 2.69 and 2.79 Å and 4 Zr (2 at 2.77 and 2 at 2.84 Å)", "Ga2": "3 Ga (2 at 2.55 and 1 at 2.71 Å), 3 V (2 at 2.62 and 1 at 2.63 Å) and 3 Zr (2 at 2.87 and 1 at 2.95 Å)"}, "lowest_mixture_of_other_formulas": [{"formula": "Zr3Ga5", "space_group": "Cmcm", "share_of_atoms": 0.667, "formation_energy_eV_per_atom": -0.673, "structure_is_from": "the Materials Project"}, {"formula": "V3Ga", "space_group": "Fm-3m", "share_of_atoms": 0.333, "formation_energy_eV_per_atom": -0.278, "structure_is_from": "our own calculations"}], "energy_above_that_mixture_meV_per_atom": 89}, "notes_on_the_results": {"notes": ["Only some starts reach its moments, and DFT often gives such a metal moments that the real one lacks, so this one's may not be real."]}, "run_times": {"relaxation_and_ground_state": ["The learned potential PET-OMat, first guess at the structure, which DFT may not use (16 atoms): 9 s on 4 vCPUs (AMD EPYC).", "r²SCAN single point, 6 runs (16 atoms): from 22 s (168 k-points, light settings) to 42 s (36 k-points, spin-polarised) on 4 vCPUs (Intel Xeon), summing to 2.9 min.", "r²SCAN single point, 19 runs: from 11 s (16 atoms, 168 k-points, spin-polarised, light settings) to 2.1 min (32 atoms, 96 k-points, spin-polarised, light settings) on 16 vCPUs, summing to 12 min.", "r²SCAN relaxation, 6 runs (spin-polarised): from 22 s (16 atoms, 144 k-points, 6 steps) to 60 s (32 atoms, 90 k-points, 7 steps) on 16 vCPUs, summing to 4.0 min.", "r²SCAN single point with band energies (32 atoms, 168 k-points, bands at 156 k-points, spin-polarised): 83 s on 16 vCPUs (AMD EPYC).", "Together these used 4.9 vCPU-hours."]}}